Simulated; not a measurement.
{"formula": "Li4PmHo3Se8", "space_group": "R-3m", "property": "effective masses", "method": {"name": "r²SCAN without spin–orbit coupling or phonons, as the bare bands' conductivity masses, averaged over each edge's carriers at 300 K", "program": "Our DFT code and BoltzTraP2 26.3.1", "known_error": "We have no test with 4f electrons in the core, and in our tests against HSE06 with spin–orbit coupling, r²SCAN's mean masses were 8% off for the electrons of 12 semiconductors and 13% off for the holes of nine, which were mostly too light."}, "notes": ["A carrier's mass is the harmonic mean over directions.", "The distance to the next band is the least at one k-point, among the states within 0.1 eV of the edge.", "Real 4f levels, which are left out, can lie within the gap, and then take the place of a band edge.", "The calculated cell is nearly 4 copies of a smaller one. That folds the bands, so the next band can be the same one, brought from another wavevector.", "The remaining notes are on the crystal's structure and ground state.", "Pm and Ho are calculated as trivalent, with their 4f electrons held in the core, so those moments and levels are left out. Their PAW files are pslibrary's, regenerated with an added f projector that was set by agreement with VASP.", "The gap in r²SCAN is typically 20 to 30% too narrow, by our tests."], "structure": {"cell": {"a": 8.14, "c": 19.479}, "sites": [["Li", "3a", 0, 0, 0], ["Li", "9e", 0.5, 0, 0], ["Pm", "3b", 0, 0, 0.5], ["Ho", "9d", 0.5, 0, 0.5], ["Se", "6c", 0, 0, 0.2497], ["Se", "18h", 0.1631, 0.8369, 0.0824]], "relaxed_in": "r²SCAN", "starting_structure": "a calculated one from the Alexandria database"}, "values": {"electron_mass_mₑ": 0.49, "electron_masses_by_direction_mₑ": {"in the ab plane": 0.45, "along c": 0.6}, "electron_density_of_states_mass_mₑ": 0.94, "effective_density_of_conduction_states_at_300_K_per_cm3": 2.3e+19, "distance_to_the_next_conduction_band_eV": 0.0, "hole_mass_mₑ": 0.77, "hole_masses_by_direction_mₑ": {"in the ab plane": 1.9, "along c": 0.35}, "hole_density_of_states_mass_mₑ": 2.1, "effective_density_of_valence_states_at_300_K_per_cm3": 7.7e+19, "distance_to_the_next_valence_band_eV": 0.03}, "ground_state": {"method": "r²SCAN", "program": "our DFT code", "energy_above_hull_meV_per_atom": 3, "magnetic_order_without_4f_moments": "none"}, "notes_on_the_results": {"notes": ["Two bands meet at the conduction bottom, to within 5 meV."]}, "run_times": {"this_property": ["Our DFT code, r²SCAN single point with band energies, 2 runs (16 atoms, 3×3×3 k-mesh): 8 s (bands at 1 k-point) and 15 s (bands at 19 k-points) on 4 vCPUs (Intel Xeon).", "Our DFT code, r²SCAN single point with band energies, 5 runs (16 atoms, 3×3×3 k-mesh): from 18 s (bands at 255 k-points) to 48 s (bands at 320 k-points) on 16 vCPUs (Intel Xeon), summing to 2.5 min.", "BoltzTraP2, band interpolation and Boltzmann transport (16 atoms, 6 bands, 609 irreducible k-points): 15 s on 4 vCPUs (AMD EPYC).", "Together these used 43 vCPU-minutes."]}}